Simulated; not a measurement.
{"material": "GaN with Gd on 50% of the cation sites, stress-free", "series": ["GaN with 24 X on cation sites, in a cell of 48 formula units, stress-free: the element X changes", "GaN with n Gd on cation sites, in a cell of 48 formula units, stress-free: the number n changes"], "method": "Plane-wave PAW DFT in our DFT code, with static nuclei, in a neutral periodic cell of 48 formula units, Ga24Gd24N48. Structures were searched with the learned potential PET-MAD, which also proposed the steps, and relaxed on r²SCAN+rVV10's forces at the k-point (¼, ¼, ¼). Values in r²SCAN, PBEsol and LDA are each relaxed again in that functional, on its own lattice, and HSE06's are single points on the r²SCAN+rVV10 structures. Energies, gaps and charges are taken on four k-points that include Γ, after a search for lower electronic states, which also tries spin in the main method, and in the others if the gap is narrow. A gap is between the last filled and the first empty level there, a defect's included. The smooth cutoff is centred at 570 eV, or 510 eV in HSE06. The cell's size and c/a are free, and it keeps its hexagonal or cubic shape. The cations are in one fixed quasi-random arrangement. The 4f shell of Gd is held in the core. Coordinations are Hoppe's effective ones, with their weighted bond lengths. The layered structure is the wurtzite's own cell, relaxed with each column's mean buckling held at zero, so it needn't be a minimum. Rock salt and zinc blende have a quasi-random arrangement of their own. Two cells' levels are lined up by the mean electrostatic potential at their N atoms. There is no vibrational, surface or interface energy.", "known_errors": ["The checks against measurements give mean differences, for r²SCAN+rVV10 unless another method is named. Our marks were set beforehand. A value's is in brackets, and changes between compositions or stresses have to be within 50% of their size, with 80% going the right way.", "The lattice constant a, against AlScN and GaScN films: 0.8% off on 13 values (mark 1%); the changes are 31% off; 9 of 9 go the right way. This met our marks.", "The ratio c/a, against AlScN, AlBN, GaScN and ZnMgO films: 0.9% off on 20 values (mark 1.5%); the changes are 33% off; 12 of 12 go the right way. This met our marks.", "The HSE06 gap, against AlScN, AlBN, AlYN and ZnMgO films: 12% off on 13 values (mark 10%); the changes are 39% off; 7 of 8 go the right way. This missed our marks.", "The dopant's share past which rock salt is lower than wurtzite, against where it first appears in films: 33% off on 4 values (mark 25%). This missed our marks. It's 49% against 35 to 40% in AlScN, 37% against 58% in ZnMgO, and 19% against 30% in AlCrN.", "Other dopants weren't checked, nor the effects of vacancies or strain.", "VASP's r²SCAN+rVV10 differs by 1% on 7 energies (of 339 meV per formula unit on average).", "In undoped crystals, on 33 energies (of 350 meV per formula unit on average), the differences from the RPA are 3% for r²SCAN+rVV10, 5% for r²SCAN, 9% for PBEsol, 6% for LDA and 4% for HSE06.", "A doped cell's stress-free phases are searched twice, the second time harder. So a lower form may remain.", "Another quasi-random arrangement of the dopants changed 36 energies between phases by 5% on average, and 27 meV per formula unit at most."], "energy_over_the_wurtzite_phase_meV_per_formula_unit": {"layered hexagonal (held flat)": {"r²SCAN+rVV10": 171.2, "r²SCAN": 175.5, "PBEsol": 153.0, "LDA": 157.6, "HSE06": 175.2, "methods_agree_on_the_sign": "yes"}, "zinc blende": {"r²SCAN+rVV10": 123.9, "r²SCAN": 124.0, "PBEsol": 114.5, "LDA": 115.5, "HSE06": 131.1, "methods_agree_on_the_sign": "yes"}}, "lowest_of_these": {"r²SCAN+rVV10": "wurtzite", "r²SCAN": "wurtzite", "PBEsol": "wurtzite", "LDA": "wurtzite", "HSE06": "wurtzite"}, "changes": {"from": "GaN, stress-free", "the layered hexagonal (held flat) phase's energy over the wurtzite phase's, in meV per formula unit": {"r²SCAN+rVV10": -319.0, "r²SCAN": -319.9, "PBEsol": -315.1, "LDA": -329.4, "HSE06": -314.5, "methods_agree_on_the_sign": "yes"}, "the zinc blende phase's energy over the wurtzite phase's, in meV per formula unit": {"r²SCAN+rVV10": 110.2, "r²SCAN": 110.0, "PBEsol": 102.9, "LDA": 104.7, "HSE06": 112.2, "methods_agree_on_the_sign": "yes"}, "the wurtzite phase's gap, in eV": {"r²SCAN+rVV10": -0.35, "r²SCAN": -0.31, "PBEsol": -0.27, "LDA": -0.41, "HSE06": -0.5, "methods_agree_on_the_sign": "yes"}, "the wurtzite phase's last filled and first empty levels, in eV": {"HSE06": [-0.5, -1.0]}}, "phases": {"wurtzite": {"search": "PET-MAD relaxed 51 starts, of which 51 kept this phase, and r²SCAN+rVV10 refined 2.", "r²SCAN+rVV10": {"a_A": 3.581, "c_A": 5.292, "c_over_a": 1.478, "mean_u": 0.4039, "least_and_most_buckling_of_a_column_A": [0.24, 0.76], "volume_per_cation_site_A3": 29.38, "by_element": {"Ga": {"coordination": 3.8, "bond_A": 1.971, "bader_charge_e": 1.59}, "Gd": {"coordination": 4.1, "bond_A": 2.296, "bader_charge_e": 1.88}, "N": {"coordination": 3.4, "bond_A": 2.073, "bader_charge_e": -1.73}}}, "r²SCAN": {"a_A": 3.592, "c_A": 5.311}, "PBEsol": {"a_A": 3.575, "c_A": 5.281}, "LDA": {"a_A": 3.545, "c_A": 5.226}, "gap_eV": {"r²SCAN+rVV10": 2.02, "r²SCAN": 2.05, "PBEsol": 1.62, "LDA": 1.72, "HSE06": 2.76}}, "layered hexagonal (held flat)": {"r²SCAN+rVV10": {"a_A": 3.689, "c_A": 4.942, "c_over_a": 1.34, "mean_u": 0.5, "least_and_most_buckling_of_a_column_A": [0.0, 0.0], "volume_per_cation_site_A3": 29.13, "by_element": {"Ga": {"coordination": 3.3, "bond_A": 1.966, "bader_charge_e": 1.57}, "Gd": {"coordination": 4.5, "bond_A": 2.324, "bader_charge_e": 1.89}, "N": {"coordination": 3.2, "bond_A": 2.086, "bader_charge_e": -1.73}}}, "r²SCAN": {"a_A": 3.696, "c_A": 4.984}, "PBEsol": {"a_A": 3.69, "c_A": 4.899}, "LDA": {"a_A": 3.659, "c_A": 4.846}, "gap_eV": {"r²SCAN+rVV10": 1.39, "r²SCAN": 1.41, "PBEsol": 1.04, "LDA": 1.16, "HSE06": 2.04}, "last_filled_and_first_empty_levels'_shifts_from_the_wurtzite_phase_eV": {"HSE06": [0.55, -0.17]}}, "rock salt": {"search": "PET-MAD relaxed 75 starts, of which 54 kept this phase, and r²SCAN+rVV10 refined 5.", "not_found": "In r²SCAN+rVV10 it distorted past our own limit of 0.40 Å rms. It ended 0.55 Å rms from that lattice's sites. That end lies at +247.9 meV per formula unit from the wurtzite phase."}, "zinc blende": {"search": "PET-MAD relaxed 51 starts, of which 51 kept this phase, and r²SCAN+rVV10 refined 2.", "r²SCAN+rVV10": {"a_A": 4.892, "volume_per_cation_site_A3": 29.27, "by_element": {"Ga": {"coordination": 4.0, "bond_A": 1.989, "bader_charge_e": 1.57}, "Gd": {"coordination": 4.0, "bond_A": 2.269, "bader_charge_e": 1.85}, "N": {"coordination": 3.5, "bond_A": 2.077, "bader_charge_e": -1.71}}}, "r²SCAN": {"a_A": 4.908}, "PBEsol": {"a_A": 4.888}, "LDA": {"a_A": 4.841}, "gap_eV": {"r²SCAN+rVV10": 1.86, "r²SCAN": 1.87, "PBEsol": 1.45, "LDA": 1.57, "HSE06": 2.6}, "last_filled_and_first_empty_levels'_shifts_from_the_wurtzite_phase_eV": {"HSE06": [0.0, -0.16]}}}, "r²SCAN+rVV10_structure_of_the_wurtzite_phase": {"cell_A": [[10.742, 0.0, 0.0], [0.0, 12.404, 0.0], [0.0, 0.0, 10.584]], "fractional_positions": {"Ga": "0.9953 0.0068 0.9974; 0.1655 0.2382 0.9978; 0.9978 0.0257 0.5049; 0.1286 0.2625 0.5135; 0.9896 0.1761 0.7593; 0.1479 0.4061 0.7610; 0.9873 0.6615 0.2651; 0.9866 0.4818 0.5205; 0.9922 0.6566 0.7468; 0.3416 0.1858 0.2667; 0.5038 0.4093 0.2649; 0.5226 0.2547 0.5132; 0.5237 0.9206 0.2646; 0.5076 0.9720 0.7535; 0.8342 0.2492 0.9945; 0.6773 0.0158 0.5046; 0.8336 0.2501 0.5178; 0.6817 0.1749 0.7513; 0.8312 0.4061 0.7537; 0.6657 0.4875 0.0027; 0.8335 0.9139 0.2740; 0.6840 0.4846 0.5099; 0.8273 0.6851 0.5197; 0.6868 0.6416 0.7662", "Gd": "0.9929 0.1628 0.2394; 0.1511 0.4063 0.2374; 0.9833 0.4928 0.9752; 0.1550 0.7525 0.0088; 0.1549 0.9297 0.2421; 0.1381 0.7536 0.4884; 0.1624 0.9312 0.7502; 0.3456 0.0176 0.0131; 0.5092 0.2564 0.9872; 0.3482 0.0150 0.4731; 0.3254 0.1889 0.7202; 0.5137 0.4293 0.7303; 0.3333 0.4853 0.0054; 0.5082 0.7477 0.9619; 0.3389 0.6705 0.2583; 0.3241 0.4755 0.4861; 0.5232 0.7484 0.5244; 0.3128 0.6531 0.7371; 0.6949 0.9982 0.9892; 0.6615 0.1613 0.2542; 0.8223 0.4200 0.2546; 0.8465 0.7567 0.9997; 0.6686 0.6672 0.2378; 0.8404 0.9136 0.7025", "N": "0.9675 0.9916 0.1822; 0.1841 0.2267 0.1852; 0.9881 0.1783 0.4540; 0.1274 0.4063 0.4484; 0.0025 0.0336 0.6879; 0.1278 0.2624 0.6946; 0.9980 0.1682 0.9507; 0.1561 0.3906 0.9523; 0.9871 0.5202 0.1867; 0.1458 0.7447 0.2374; 0.9771 0.6320 0.4523; 0.1474 0.9407 0.4571; 0.9940 0.4915 0.7126; 0.1322 0.7522 0.7046; 0.0008 0.6649 0.9261; 0.1610 0.9374 0.9762; 0.3639 0.0199 0.2365; 0.4879 0.2611 0.2054; 0.3394 0.2055 0.4627; 0.5308 0.4073 0.4596; 0.3491 0.0067 0.6947; 0.5286 0.2491 0.7019; 0.3222 0.1834 0.9332; 0.5144 0.4285 0.9373; 0.3418 0.4851 0.2383; 0.5011 0.7746 0.1976; 0.3327 0.6667 0.4813; 0.5378 0.9267 0.4514; 0.3030 0.4728 0.7071; 0.5209 0.7026 0.7318; 0.3241 0.6607 0.9624; 0.5105 0.9283 0.9229; 0.6796 0.9808 0.2046; 0.8260 0.2536 0.1773; 0.6758 0.1741 0.4655; 0.8349 0.4031 0.4691; 0.6650 0.0207 0.6945; 0.8350 0.2516 0.7029; 0.6897 0.1709 0.9373; 0.8072 0.3982 0.9395; 0.6397 0.4885 0.1863; 0.8514 0.7596 0.2192; 0.6770 0.6354 0.4497; 0.8405 0.9465 0.4598; 0.7035 0.4993 0.6913; 0.8314 0.7206 0.6942; 0.6888 0.6398 0.9565; 0.8690 0.9221 0.9144"}}, "run_times": ["one phase's search with PET-MAD, and its r²SCAN+rVV10 relaxations in our DFT code, 3 runs (96 atoms): 291 to 558 s each on 4 vCPUs (AMD EPYC).", "one phase's search with PET-MAD, and its r²SCAN+rVV10 relaxations in our DFT code, 3 runs (96 atoms): 162 to 1,039 s each on 8 vCPUs (AMD EPYC).", "one route's r²SCAN+rVV10 relaxations and elastic bands in our DFT code, with starts and steps from PET-MAD (96 atoms): 1,788 s on 4 vCPUs (AMD EPYC).", "r²SCAN+rVV10 single points in our DFT code, with a search for lower electronic states and Bader charges (96 atoms): 462 s on 16 vCPUs (AMD EPYC).", "the phases, bands and saddle relaxed again in r²SCAN, in our DFT code, with steps from PET-MAD (96 atoms): 1,119 s on 8 vCPUs (AMD EPYC).", "r²SCAN single points in our DFT code, with a search for lower electronic states (96 atoms): 257 s on 16 vCPUs (AMD EPYC).", "the phases, bands and saddle relaxed again in PBEsol, in our DFT code, with steps from PET-MAD (96 atoms): 719 s on 8 vCPUs (AMD EPYC).", "PBEsol single points in our DFT code, with a search for lower electronic states (96 atoms): 150 s on 16 vCPUs (AMD EPYC).", "the phases, bands and saddle relaxed again in LDA, in our DFT code, with steps from PET-MAD (96 atoms): 692 s on 8 vCPUs (AMD EPYC).", "LDA single points in our DFT code, with a search for lower electronic states (96 atoms): 113 s on 16 vCPUs (AMD EPYC).", "HSE06 single points in our DFT code, with a search for lower electronic states (96 atoms): 93 s on one H200."]}